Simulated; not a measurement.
{"formula": "Cs4NaMn3Br12", "space_group": "Im-3m", "property": "magnetic ground state among collinear orders", "method": {"name": "r²SCAN+U+rVV10 (U = 1.7 eV on Mn)", "program": "dft", "known_error": "On oxides and halides with a U in our tests, it told rightly whether a magnet has a net moment or is an antiferromagnet in 158 of 184, missed measured ordered moments by 0.3 μB on average, and gave an order to 10 of 11 that really have none. Its competing phases and elements may have used any of our builds. Put on one zero, their energies agreed within 0.13 meV per atom in nine of ten, but about one magnetic run in fifty ended in another state."}, "notes": ["The moments are spins alone, and a site's is that within a sphere whose radius is about 0.4 of its atom's shortest bond.", "The polarisation is averaged over about 0.1 eV."], "caution": "Some of these results are doubtful; see the notes after them.", "values": {"magnetic_order": "ferromagnetic", "kind_of_order_is_decided_in_this_method": true, "net_moment_μB_per_formula_unit": 14.0, "magnetisation_T": 0.26, "site_moments_μB": {"Mn": 4.38}, "spin_polarisation_at_fermi_level_percent": 100, "whole_band_gap_of_the_insulating_spin_eV": 3.87, "list_of_orders": [{"order": "parallel spins", "energy_meV_per_magnetic_atom": 0}, {"order": "spins opposed in 1/6 of the Mn–Mn pairs at 5.39 Å", "energy_meV_per_magnetic_atom": 12.5}, {"order": "spins opposed in 2/3 of the Mn–Mn pairs at 5.39 Å", "energy_meV_per_magnetic_atom": 41}, {"order": "spins opposed in all of the Mn–Mn pairs at 5.39 Å", "energy_meV_per_magnetic_atom": 77}]}, "structure": {"cell": {"a": 10.789}, "sites": [["Cs", "8c", 0.25, 0.25, 0.25], ["Na", "2a", 0, 0, 0], ["Mn", "6b", 0, 0.5, 0.5], ["Br", "12d", 0.25, 0, 0.5], ["Br", "12e", 0.2639, 0, 0]], "relaxed_in": "r²SCAN+U+rVV10 (U = 1.7 eV on Mn)", "starting_structure": "a calculated one from the Alexandria database"}, "ground_state": {"method": "r²SCAN+U+rVV10", "program": "dft", "energy_above_hull_meV_per_atom": 18}, "notes_on_the_results": {"notes": ["By their coarse meshes of k-points, the list's energies can be several meV off.", "The pairs that Br bridges at over 140° are Mn–Br–Mn at 5.39 Å (180°).", "This is the lowest state found from eight collinear starts. The list's distances and energies, per Mn, are from rougher runs with fewer k-points, on the structure relaxed from parallel spins. With the two compared states relaxed and with the full k-points, the best other state lies 12.0 meV per Mn higher. The best other state turns over less often than the simplest orders do, as with two layers up and two down, or unevenly, as with one spin in four. Against parallel spins, the lowest of the simplest lies at +40 meV per Mn with the full k-points.", "The electrons with a U may settle in several states, and this is the lowest that a search found in this cell.", "The ground state's Fermi level lies about 0.2 eV below a gap of about 3.0 eV, with 1 hole between them for every 20 atoms. A functional without exact exchange, or a high symmetry, can spread out a carrier that the real crystal traps. It is a half-metal, with its gap in the minority spin.", "The crystal comes out as a metal with its U, which suits insulators: a U favours moments, and an order of charges or orbitals that would open a gap can be missed."]}}